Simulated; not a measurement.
{"material": "K₀.₅Ag₀.₅TaO₃/SrSnO₃ on K₀.₅Ag₀.₅TaO₃(001)", "family": "junctions of perovskite oxides", "design": {"substrate": "K0.5Ag0.5TaO3", "face": "001", "first": "K0.5Ag0.5TaO3", "second": "SrSnO3"}, "junction": "K₀.₅Ag₀.₅TaO₃/SrSnO₃ on K₀.₅Ag₀.₅TaO₃(001)", "structure": "perovskite", "substrate": "K₀.₅Ag₀.₅TaO₃", "face": "(001)", "method": {"program": "dft", "version": "0.2.0 for most permittivities and relaxations of superlattices", "settings": "PAW at 520 eV. Each layer is relaxed in r²SCAN as a strained bulk crystal. Its band edges are those of a dielectric-dependent hybrid, which is PBE0 with its share of exact exchange set once to the inverse of the layer's electronic permittivity in r²SCAN. r²SCAN adds the shifts from a finer k-mesh and from spin–orbit coupling. The potentials at the atoms of an r²SCAN superlattice line up the two layers, whose middles are held while the interfaces relax, and the barriers are the mean of its two interfaces'."}, "check_against_measurements": {"summary": "The barrier for holes was compared with five measured junctions (Schafranek et al., 2011; Treske et al., 2015; Baniecki et al., 2017; Kim et al., 2019; Hoffmann et al., 2026), which are too few for a verdict. Two of the five are photoemission values that their authors think 0.3 and 0.4 eV too small, and two more junctions were left out since laboratories disagree. Its mean error was 0.58 eV in a value, more than the measured values' mean size of 0.34 eV, and 0.43 eV in a change between two junctions, which beats predicting no change (0.73 eV) only through one of the five. Two barriers calculated as 1.1 eV were measured as 0.16 and 0.30 eV, and one calculated as −0.54 eV as 0.15 eV. HSE06, which hadn't been chosen beforehand, did better on the same five, with 0.37 eV in a value and 0.16 eV in a change. The barrier for electrons did worse than predicting no change, with a mean error of 1.2 eV on six junctions, whose values were derived from valence offsets and gaps, or from tunnelling fits that their authors call underestimates (Kim et al., 2017 and 2019; Cho et al., 2021). Alloys and the gaps are unchecked.", "properties": {"barrier for holes": {"bar": "missed, with too few cases, an error in a change of 0.43 eV, against a bar of 0.35 and 0.73 for predicting no change, and an error in a value of 0.58 eV, against a bar of 0.17", "least_change_taken_as_resolved": "0.75 eV"}}, "failed": {"barrier for electrons": "an error in a change of 0.83 eV, against a bar of 0.13 and 0.27 for predicting no change"}}, "warnings": "An alloy is one small ordered cell, the interfaces are undoped, and the atoms don't vibrate. Whether a layer could be grown, or would relax its strain, separate or take another structure, is untested. Each bulk layer keeps a centre of inversion, so a ferroelectric is calculated unpolarised. The superlattice's free planes can polarise. In five junctions with a titanate, barring their moves in the plane changed the r²SCAN line-up by up to 0.05 eV. Relaxed in the DFT code's r²SCAN, eleven alloys' lattice constants lay from 0.1% below to 0.8% above the interpolated ones, so an alloy's strains can be out by that much. Two B cations in equal amounts are in rock-salt order, whose gap may be far from a random alloy's. The layers share an AO plane at one interface and a BO₂ plane at the other, and the barriers are the mean of the two. Those planes leave no charge even where the cations' valences differ, so any electron gas is left out.", "definitions": "The barrier for electrons is the second layer's conduction edge less the first's, and that for holes is the first's valence edge less the second's. Of the four methods, the last is the result, and the only one that the check against measurements speaks of. The substrate only sets the lattice in the plane. Strain is positive under tension, against a lattice that in an alloy is interpolated linearly between calculated ones.", "barriers_from_the_first_layer_into_the_second_eV": {"r²SCAN": {"electrons": -0.013, "holes": 0.252}, "HSE06": {"electrons": -0.158, "holes": 0.363}, "dielectric-dependent hybrid": {"electrons": 0.003, "holes": 0.763}, "that hybrid with spin–orbit coupling": {"electrons": 0.15, "holes": 0.773}}, "calculated_alignment": "straddling (type I)", "layers": [{"material": "K₀.₅Ag₀.₅TaO₃", "is_an_ordered_model_of_an_alloy": true, "strains_along_the_cell_vectors_in_the_plane_percent": [0.0, 0.0], "principal_strains_in_the_plane_percent": [0.0, 0.0], "strain_along_the_growth_percent": 0.54, "mean_bonds_A": {"Ta–O": 1.983}, "mean_B_O_B_angles_degrees": {"in the plane": 179.8, "across the plane": 179.8}, "electronic_permittivity_r2scan": 5.31, "share_of_exact_exchange": 0.188, "orbitals_of_the_edges_r2scan": {"valence": {"O 2p": 0.82, "Ag 4d": 0.178}, "conduction": {"Ta 5d": 1.0}}, "gap_eV": {"r²SCAN": 2.558, "HSE06": 3.53, "dielectric-dependent hybrid": 3.735, "that hybrid with spin–orbit coupling": 3.584}, "structure_before_relaxing_A": {"symbols": ["O", "O", "O", "O", "O", "O", "O", "O", "O", "O", "O", "O", "Ta", "Ta", "Ta", "Ta", "K", "Ag", "K", "Ag"], "cell": [[5.598, 0.0, 0.0], [0.0, 5.598, 0.0], [0.0, 0.0, 7.917]], "positions": [[1.25955, 1.53945, -0.197919], [4.05855, 1.25955, 0.197919], [1.53945, 4.33845, -0.197919], [4.33845, 4.05855, 0.197919], [0.279908, 0.0, 1.97925], [2.519092, 2.799, 1.97925], [1.25955, 1.53945, 4.156419], [4.05855, 1.25955, 3.760581], [1.53945, 4.33845, 4.156419], [4.33845, 4.05855, 3.760581], [-0.279908, 0.0, 5.93775], [3.078908, 2.799, 5.93775], [0.0, 0.0, 0.0], [2.799, 2.799, 0.0], [0.0, 0.0, 3.9585], [2.799, 2.799, 3.9585], [2.799, 0.0, 1.97925], [0.0, 2.799, 1.97925], [2.799, 0.0, 5.93775], [0.0, 2.799, 5.93775]]}, "structure_after_relaxing_A": {"symbols": ["O", "O", "O", "O", "O", "O", "O", "O", "O", "O", "O", "O", "Ta", "Ta", "Ta", "Ta", "K", "Ag", "K", "Ag"], "cell": [[5.598, 0.0, 0.0], [0.0, 5.598, 0.0], [0.0, 0.0, 7.959881]], "positions": [[1.400765, 1.398228, 7.957234], [4.196732, 1.397726, -3.3e-05], [1.401268, 4.200274, 7.959914], [4.197235, 4.199772, 0.002647], [0.00146, 0.002152, 1.98997], [2.796919, 2.797313, 1.98997], [1.400765, 1.398228, 3.982587], [4.196732, 1.397726, 3.979973], [1.401268, 4.200274, 3.979908], [4.197235, 4.199772, 3.977294], [5.59654, -0.002152, 5.969911], [2.801081, 2.800687, 5.969911], [-0.0, -0.0, -0.0], [2.799, 2.799, 0.0], [-0.0, -0.0, 3.979941], [2.799, 2.799, 3.979941], [2.79897, -4.2e-05, 1.98997], [1.6e-05, 2.798903, 1.98997], [2.79903, 4.2e-05, 5.969911], [-1.6e-05, 2.799097, 5.969911]]}}, {"material": "SrSnO₃", "is_an_ordered_model_of_an_alloy": false, "strains_along_the_cell_vectors_in_the_plane_percent": [-2.18, -2.18], "principal_strains_in_the_plane_percent": [-2.18, -2.18], "strain_along_the_growth_percent": 2.6, "mean_bonds_A": {"Sn–O": 2.045}, "mean_B_O_B_angles_degrees": {"in the plane": 154.6, "across the plane": 178.4}, "electronic_permittivity_r2scan": 3.93, "share_of_exact_exchange": 0.254, "orbitals_of_the_edges_r2scan": {"valence": {"O 2p": 0.987, "Sr 4p": 0.009}, "conduction": {"O 2s": 0.255, "O 2p": 0.147, "Sn 5s": 0.512, "Sr 4s": 0.007, "Sr 5s": 0.079}}, "gap_eV": {"r²SCAN": 2.797, "HSE06": 3.735, "dielectric-dependent hybrid": 4.502, "that hybrid with spin–orbit coupling": 4.507}, "structure_before_relaxing_A": {"symbols": ["O", "O", "O", "O", "O", "O", "O", "O", "O", "O", "O", "O", "Sn", "Sn", "Sn", "Sn", "Sr", "Sr", "Sr", "Sr"], "cell": [[5.598, 0.0, 0.0], [0.0, 5.598, 0.0], [0.0, 0.0, 8.201961]], "positions": [[1.25955, 1.53945, -0.205037], [4.05855, 1.25955, 0.205037], [1.53945, 4.33845, -0.205037], [4.33845, 4.05855, 0.205037], [0.279916, 0.0, 2.05049], [2.519084, 2.799, 2.05049], [1.53945, 1.25955, 4.306018], [4.33845, 1.53945, 3.895943], [1.25955, 4.05855, 4.306018], [4.05855, 4.33845, 3.895943], [-0.279916, 0.0, 6.151471], [3.078916, 2.799, 6.151471], [0.0, 0.0, 0.0], [2.799, 2.799, 0.0], [0.0, 0.0, 4.100981], [2.799, 2.799, 4.100981], [2.799, 0.0, 2.05049], [0.0, 2.799, 2.05049], [2.799, 0.0, 6.151471], [0.0, 2.799, 6.151471]]}, "structure_after_relaxing_A": {"symbols": ["O", "O", "O", "O", "O", "O", "O", "O", "O", "O", "O", "O", "Sn", "Sn", "Sn", "Sn", "Sr", "Sr", "Sr", "Sr"], "cell": [[5.598, 0.0, 0.0], [0.0, 5.598, 0.0], [0.0, -0.009033, 8.304253]], "positions": [[1.084079, 1.705901, 8.286464], [3.883079, 1.084066, 0.01779], [1.714921, 4.504901, 8.286464], [4.513921, 3.883066, 0.01779], [0.029461, -0.002258, 2.076063], [2.769539, 2.796742, 2.076063], [1.714921, 1.079549, 4.169916], [4.513921, 1.710418, 4.134337], [1.084079, 3.878549, 4.169916], [3.883079, 4.509418, 4.134337], [5.568539, -0.006775, 6.22819], [2.828461, 2.792225, 6.22819], [0.0, 0.0, 0.0], [2.799, 2.799, -0.0], [-0.0, -0.004517, 4.152127], [2.799, 2.794483, 4.152127], [2.79297, -0.002258, 2.076063], [0.00603, 2.796742, 2.076063], [2.80503, -0.006775, 6.22819], [-0.00603, 2.792225, 6.22819]]}}], "superlattice": {"thicknesses_A": {"K₀.₅Ag₀.₅TaO₃": 21.9, "SrSnO₃": 27.0}, "atoms_held": [1, 3, 6, 8, 11, 14, 17, 20, 23, 26, 29, 31, 34, 36, 39, 42, 45, 48, 51, 53, 56, 59, 63, 66, 70, 73, 76, 79, 82, 85, 89, 92, 95, 98, 102, 105, 108, 111, 115, 118], "structure_before_relaxing_A": {"symbols": ["O", "O", "O", "O", "O", "O", "O", "O", "O", "O", "O", "O", "O", "O", "O", "O", "O", "O", "O", "O", "O", "O", "O", "O", "O", "O", "O", "O", "O", "O", "O", "O", "O", "Ta", "Ta", "Ta", "Ta", "Ta", "Ta", "Ta", "Ta", "Ta", "Ta", "Ta", "K", "K", "K", "Ag", "Ag", "Ag", "K", "K", "Ag", "Ag", "Ag", "O", "O", "O", "O", "O", "O", "O", "O", "O", "O", "O", "O", "O", "O", "O", "O", "O", "O", "O", "O", "O", "O", "O", "O", "O", "O", "O", "O", "O", "O", "O", "O", "O", "O", "O", "O", "O", "O", "O", "Sn", "Sn", "Sn", "Sn", "Sn", "Sn", "Sn", "Sn", "Sn", "Sn", "Sn", "Sn", "Sn", "Sr", "Sr", "Sr", "Sr", "Sr", "Sr", "Sr", "Sr", "Sr", "Sr", "Sr", "Sr", "Sr"], "cell": [[5.598, 0.0, 0.0], [0.0, 5.598, 0.0], [0.0, -0.029357, 48.878495]], "positions": [[1.400765, 1.368871, 48.875848], [1.400765, 1.398228, 7.957234], [1.400765, 1.398228, 15.917115], [4.196732, 1.397726, 7.959848], [4.196732, 1.397726, 15.919729], [1.401268, 4.200274, 3.3e-05], [1.401268, 4.200274, 7.959914], [1.401268, 4.200274, 15.919795], [4.197235, 4.199772, 7.962528], [4.197235, 4.199772, 15.922409], [0.00146, 0.002152, 1.98997], [0.00146, 0.002152, 9.949851], [0.00146, 0.002152, 17.909732], [2.796919, 2.797313, 1.98997], [2.796919, 2.797313, 9.949851], [2.796919, 2.797313, 17.909732], [1.400765, 1.398228, 3.982587], [1.400765, 1.398228, 11.942468], [1.400765, 1.398228, 19.902349], [4.196732, 1.397726, 3.979973], [4.196732, 1.397726, 11.939854], [4.196732, 1.397726, 19.899735], [1.401268, 4.200274, 3.979908], [1.401268, 4.200274, 11.939789], [1.401268, 4.200274, 19.89967], [4.197235, 4.199772, 3.977294], [4.197235, 4.199772, 11.937175], [4.197235, 4.199772, 19.897056], [5.59654, -0.002152, 5.969911], [5.59654, -0.002152, 13.929792], [2.801081, 2.800687, 5.969911], [2.801081, 2.800687, 13.929792], [2.801081, 2.800687, 21.889673], [-0.0, -0.0, -0.0], [-0.0, -0.0, 7.959881], [-0.0, -0.0, 15.919762], [2.799, 2.799, 7.959881], [2.799, 2.799, 15.919762], [-0.0, -0.0, 3.979941], [-0.0, -0.0, 11.939822], [-0.0, -0.0, 19.899703], [2.799, 2.799, 3.979941], [2.799, 2.799, 11.939822], [2.799, 2.799, 19.899703], [2.79897, -4.2e-05, 1.98997], [2.79897, -4.2e-05, 9.949851], [2.79897, -4.2e-05, 17.909732], [1.6e-05, 2.798903, 1.98997], [1.6e-05, 2.798903, 9.949851], [1.6e-05, 2.798903, 17.909732], [2.79903, 4.2e-05, 5.969911], [2.79903, 4.2e-05, 13.929792], [5.597984, 2.799097, 5.969911], [5.597984, 2.799097, 13.929792], [5.597984, 2.799097, 21.889673], [1.084079, 1.712676, 23.947947], [1.084079, 1.703643, 32.2522], [1.084079, 1.69461, 40.556453], [3.883079, 1.081808, 23.983526], [3.883079, 1.072775, 32.287779], [3.883079, 1.063742, 40.592032], [3.883079, 1.084066, 0.01779], [1.714921, 4.511676, 23.947947], [1.714921, 4.502643, 32.2522], [1.714921, 4.49361, 40.556453], [4.513921, 3.880808, 23.983526], [4.513921, 3.871775, 32.287779], [4.513921, 3.862742, 40.592032], [4.513921, 3.883066, 0.01779], [0.029461, -0.004516, 26.041799], [0.029461, -0.013549, 34.346052], [0.029461, -0.022582, 42.650305], [2.769539, 2.794484, 26.041799], [2.769539, 2.785451, 34.346052], [2.769539, 2.776418, 42.650305], [1.714921, 1.077291, 28.135652], [1.714921, 1.068258, 36.439905], [1.714921, 1.059225, 44.744158], [4.513921, 1.70816, 28.100073], [4.513921, 1.699127, 36.404326], [4.513921, 1.690094, 44.708579], [1.084079, 3.876291, 28.135652], [1.084079, 3.867258, 36.439905], [1.084079, 3.858225, 44.744158], [3.883079, 4.50716, 28.100073], [3.883079, 4.498127, 36.404326], [3.883079, 4.489094, 44.708579], [5.568539, -0.0, 21.889673], [5.568539, -0.009033, 30.193926], [5.568539, -0.018066, 38.498179], [5.568539, -0.027099, 46.802432], [2.828461, 2.789967, 30.193926], [2.828461, 2.780934, 38.498179], [2.828461, 2.771901, 46.802432], [-0.0, -0.002258, 23.965736], [-0.0, -0.011291, 32.269989], [-0.0, -0.020324, 40.574242], [2.799, 2.796742, 23.965736], [2.799, 2.787709, 32.269989], [2.799, 2.778676, 40.574242], [2.799, 2.799, -0.0], [-0.0, -0.006775, 28.117863], [-0.0, -0.015808, 36.422116], [-0.0, -0.024841, 44.726369], [2.799, 2.792225, 28.117863], [2.799, 2.783192, 36.422116], [2.799, 2.774159, 44.726369], [2.79297, -0.004516, 26.041799], [2.79297, -0.013549, 34.346052], [2.79297, -0.022582, 42.650305], [0.00603, 2.794484, 26.041799], [0.00603, 2.785451, 34.346052], [0.00603, 2.776418, 42.650305], [2.80503, -0.0, 21.889673], [2.80503, -0.009033, 30.193926], [2.80503, -0.018066, 38.498179], [2.80503, -0.027099, 46.802432], [5.59197, 2.789967, 30.193926], [5.59197, 2.780934, 38.498179], [5.59197, 2.771901, 46.802432]]}, "structure_after_relaxing_A": {"symbols": ["O", "O", "O", "O", "O", "O", "O", "O", "O", "O", "O", "O", "O", "O", "O", "O", "O", "O", "O", "O", "O", "O", "O", "O", "O", "O", "O", "O", "O", "O", "O", "O", "O", "Ta", "Ta", "Ta", "Ta", "Ta", "Ta", "Ta", "Ta", "Ta", "Ta", "Ta", "K", "K", "K", "Ag", "Ag", "Ag", "K", "K", "Ag", "Ag", "Ag", "O", "O", "O", "O", "O", "O", "O", "O", "O", "O", "O", "O", "O", "O", "O", "O", "O", "O", "O", "O", "O", "O", "O", "O", "O", "O", "O", "O", "O", "O", "O", "O", "O", "O", "O", "O", "O", "O", "O", "Sn", "Sn", "Sn", "Sn", "Sn", "Sn", "Sn", "Sn", "Sn", "Sn", "Sn", "Sn", "Sn", "Sr", "Sr", "Sr", "Sr", "Sr", "Sr", "Sr", "Sr", "Sr", "Sr", "Sr", "Sr", "Sr"], "cell": [[5.598, 0.0, 0.0], [0.0, 5.598, 0.0], [0.0, -0.029357, 48.878495]], "positions": [[1.22288, 1.497745, 48.679096], [1.400765, 1.398228, 7.957234], [1.387965, 1.410637, 15.905355], [4.196732, 1.397726, 7.959848], [4.185054, 1.389876, 15.922962], [1.575263, 4.399808, -0.158883], [1.401268, 4.200274, 7.959914], [1.408989, 4.211824, 15.917398], [4.197235, 4.199772, 7.962528], [4.205404, 4.191116, 15.93827], [0.046991, 0.064473, 1.964342], [0.00146, 0.002152, 9.949851], [0.020799, 0.017901, 17.91398], [2.723132, 2.761777, 2.017375], [2.796919, 2.797313, 9.949851], [2.769483, 2.784651, 17.914039], [1.39429, 1.39996, 4.031082], [1.400765, 1.398228, 11.942468], [1.56012, 1.239422, 19.999598], [4.19714, 1.392955, 3.976098], [4.196732, 1.397726, 11.939854], [4.317808, 1.522843, 19.885565], [1.402947, 4.212991, 3.986477], [1.401268, 4.200274, 11.939789], [1.27838, 4.081284, 19.905593], [4.205928, 4.202209, 3.936893], [4.197235, 4.199772, 11.937175], [4.032854, 4.364728, 19.884853], [5.58374, -0.014247, 5.970295], [5.59654, -0.002152, 13.929792], [2.81682, 2.81111, 5.970658], [2.801081, 2.800687, 13.929792], [2.885514, 2.855237, 21.863617], [0.015057, -0.012243, 0.005136], [0.0, 0.0, 7.959881], [0.000886, 0.002824, 15.92], [2.799, 2.799, 7.959881], [2.796739, 2.799855, 15.91994], [0.015708, -0.002475, 3.993139], [0.0, 0.0, 11.939822], [-0.019146, 0.016637, 19.912595], [2.808763, 2.790814, 3.962277], [2.799, 2.799, 11.939822], [2.7851, 2.820009, 19.912562], [2.8173, -0.014552, 1.989104], [2.79897, -4.2e-05, 9.949851], [2.789822, 0.010979, 17.884426], [0.018347, 2.790816, 1.997882], [1.6e-05, 2.798903, 9.949851], [-0.007371, 2.808949, 17.896839], [2.803721, -0.001842, 5.970291], [2.79903, 4.2e-05, 13.929792], [5.599237, 2.798804, 5.96866], [5.597984, 2.799097, 13.929792], [5.554831, 2.843363, 22.028687], [1.083697, 1.714486, 23.816847], [1.084079, 1.703643, 32.2522], [1.081988, 1.696682, 40.542829], [3.865193, 1.091552, 23.989521], [3.883079, 1.072775, 32.287779], [3.884126, 1.063653, 40.593576], [4.054548, 1.168818, -0.146927], [1.708501, 4.532704, 23.968721], [1.714921, 4.502643, 32.2522], [1.714713, 4.49189, 40.560642], [4.449679, 3.946017, 24.118863], [4.513921, 3.871775, 32.287779], [4.509761, 3.866511, 40.615087], [4.455378, 3.994126, 0.014503], [0.092786, 0.088523, 26.038085], [0.029461, -0.013549, 34.346052], [0.064185, 0.006651, 42.653359], [2.68604, 2.721804, 26.038094], [2.769539, 2.785451, 34.346052], [2.74732, 2.7354, 42.654891], [1.719219, 1.073373, 28.203094], [1.714921, 1.068258, 36.439905], [1.706391, 1.064012, 44.809383], [4.511119, 1.70678, 28.098326], [4.513921, 1.699127, 36.404326], [4.515357, 1.680759, 44.724105], [1.086462, 3.879965, 28.1281], [1.084079, 3.867258, 36.439905], [1.087591, 3.856367, 44.747996], [3.89784, 4.492849, 28.04011], [3.883079, 4.498127, 36.404326], [3.885987, 4.48793, 44.651505], [5.524277, -0.070445, 21.863495], [5.540067, -0.029782, 30.192826], [5.568539, -0.018066, 38.498179], [5.528481, -0.102764, 46.819538], [2.846254, 2.821956, 30.192909], [2.828461, 2.780934, 38.498179], [2.89476, 2.837504, 46.792491], [-0.011139, 0.01173, 23.960905], [0.0, -0.011291, 32.269989], [0.001408, -0.018618, 40.575079], [2.785949, 2.809755, 23.960856], [2.799, 2.787709, 32.269989], [2.797137, 2.776635, 40.574876], [2.813004, 2.786046, -0.010433], [0.006127, -0.002247, 28.112764], [0.0, -0.015808, 36.422116], [3.9e-05, -0.032263, 44.729483], [2.79493, 2.786431, 28.112854], [2.799, 2.783192, 36.422116], [2.804489, 2.773387, 44.729387], [2.793613, 0.000199, 26.041626], [2.79297, -0.013549, 34.346052], [2.782861, -0.011591, 42.647908], [0.010813, 2.787529, 26.03303], [0.00603, 2.785451, 34.346052], [0.005432, 2.772395, 42.655401], [2.784312, 0.020349, 21.965598], [2.822408, -0.027459, 30.193166], [2.80503, -0.018066, 38.498179], [2.81523, -0.043282, 46.793871], [5.595334, 2.789311, 30.186804], [5.59197, 2.780934, 38.498179], [5.59807, 2.76856, 46.815484]]}}, "run_times": ["r²SCAN relaxation of a strained layer in the DFT code, 4 runs (20 atoms): 28 to 72 s each on 16 vCPUs (AMD EPYC, Intel Xeon).", "r²SCAN bands and permittivity of a strained layer in the DFT code, 2 runs (20 atoms): 66 to 146 s each on 16 vCPUs (AMD EPYC, Intel Xeon).", "r²SCAN, HSE06, dielectric-dependent hybrid and spin–orbit levels of a strained layer in the DFT code, 2 runs (20 atoms): 121 to 177 s each on 16 vCPUs (AMD EPYC, Intel Xeon).", "r²SCAN relaxation of the superlattice (120 atoms): 286 s on 16 vCPUs (Intel Xeon)."]}